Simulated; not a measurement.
{"series": "Core levels after adsorption of the compounds MCl4 on Ir(111), with a quarter layer of O in fcc hollows (2×2)", "what_changes": "the central atom M", "about": "These values are gathered from the members' own records, and the series may have further members that aren't given here. A pair of members is compared in the methods that have both. The methods disagree on it if two put it in opposite orders, each by more than any stated margin, and it's otherwise too close to tell if one is within that margin. Signs are counted likewise. A percentage is null where the mean size is within the margin. Agreement between methods doesn't show that they're right.", "quantities": [{"quantity": "shift of the named atom's line from the free molecule's, in eV", "methods_and_checks": ["Plane-wave PAW DFT in VASP 6.6.1, as the difference of total energies with and without a core hole, corrected on a surface for the hole's periodic images. Each functional takes the same structure, which r²SCAN+rVV10 in our DFT code relaxed, mostly from a learned potential's proposal. Each element's binding energies are tied to one measured line, so the functionals' agreement on their size shows little, and it's their changes between members that test them. The runs have a frozen core, and on our test molecules r²SCAN's 2p shifts of Al, Si, P and S were on average 6 to 7% larger than all-electron PySCF's, by up to 0.6 eV, and some metals' were off by as large a share or more. A small shift whose initial- and final-state parts nearly cancel can be off by a larger one. A member with unlike atoms of an element gives the sort that its note names. Unless the quantity names an element, that atom can be of another element from one member to the next, as the one that binds comes first. Outside metals each face has its own zero, its vacuum level, so a change of binding energy between faces includes that of their potentials, and spectra wouldn't show it as it stands. Members can differ in their site and coverage, and their own records have the known errors."], "members": [{"member": "SiCl4", "note": "2p3/2 of Si in SiCl4, bonded to 4 Cl; counted from free SiCl4's Si bonded to 4 Cl; its sort is unchecked against measurements", "r²SCAN": -1.23, "RPBE": -1.41, "PBEsol": -1.29}, {"member": "TiCl4", "note": "2p3/2 of Ti in TiCl4, bonded to 4 Cl, and to O of the surface; counted from free TiCl4's Ti bonded to 4 Cl; its own record has a doubt; its sort is unchecked against measurements. The runs have no spin, and for such a Ti cases with and without spin compare poorly.", "RPBE": -3.5, "PBEsol": -3.24}, {"member": "GeCl4", "note": "3d5/2 of Ge in GeCl4, bonded to 4 Cl, and to O of the surface; counted from free GeCl4's Ge bonded to 4 Cl; its sort is unchecked against measurements", "r²SCAN": -2.94, "RPBE": -3.03, "PBEsol": -2.88}, {"member": "ZrCl4", "note": "3d5/2 of Zr in ZrCl4, bonded to 4 Cl, and to O and Ir of the surface; counted from free ZrCl4's Zr bonded to 4 Cl; its sort is unchecked against measurements", "r²SCAN": -2.59, "RPBE": -2.68, "PBEsol": -2.48}, {"member": "SnCl4", "note": "3d5/2 of Sn in SnCl4, bonded to 4 Cl, and to Ir of the surface; counted from free SnCl4's Sn bonded to 4 Cl; its sort is unchecked against measurements", "RPBE": -3.5, "PBEsol": -3.34}, {"member": "HfCl4", "note": "4f7/2 of Hf in HfCl4, bonded to 4 Cl, and to O of the surface; counted from free HfCl4's Hf bonded to 4 Cl; its sort is unchecked against measurements", "r²SCAN": -2.37, "RPBE": -2.43, "PBEsol": -2.28}]}, {"quantity": "Cl 2p3/2 binding energy from the Fermi level, in eV", "methods_and_checks": ["Plane-wave PAW DFT in VASP 6.6.1, as the difference of total energies with and without a core hole, corrected on a surface for the hole's periodic images. Each functional takes the same structure, which r²SCAN+rVV10 in our DFT code relaxed, mostly from a learned potential's proposal. Each element's binding energies are tied to one measured line, so the functionals' agreement on their size shows little, and it's their changes between members that test them. The runs have a frozen core, and on our test molecules r²SCAN's 2p shifts of Al, Si, P and S were on average 6 to 7% larger than all-electron PySCF's, by up to 0.6 eV, and some metals' were off by as large a share or more. A small shift whose initial- and final-state parts nearly cancel can be off by a larger one. A member with unlike atoms of an element gives the sort that its note names. Unless the quantity names an element, that atom can be of another element from one member to the next, as the one that binds comes first. Outside metals each face has its own zero, its vacuum level, so a change of binding energy between faces includes that of their potentials, and spectra wouldn't show it as it stands. Members can differ in their site and coverage, and their own records have the known errors."], "members": [{"member": "SiCl4", "note": "2p3/2 of Cl in SiCl4, bonded to Si, and to Ir of the surface; its sort is unchecked against measurements", "r²SCAN": 199.8, "RPBE": 199.79, "PBEsol": 199.73}, {"member": "TiCl4", "note": "2p3/2 of Cl in TiCl4, bonded to Ti, and to Ir of the surface; its own record has a doubt; its sort is unchecked against measurements", "r²SCAN": 198.07, "RPBE": 198.14, "PBEsol": 198.18}, {"member": "GeCl4", "note": "2p3/2 of Cl in GeCl4, bonded to Ge, and to Ir of the surface; its sort is unchecked against measurements", "r²SCAN": 198.26, "RPBE": 198.31, "PBEsol": 198.34}, {"member": "ZrCl4", "note": "2p3/2 of Cl in ZrCl4, bonded to Zr, and to Ir of the surface; its sort is unchecked against measurements", "r²SCAN": 198.22, "RPBE": 198.29, "PBEsol": 198.33}, {"member": "SnCl4", "note": "2p3/2 of Cl in SnCl4, bonded to Sn, and to Ir of the surface; its sort is unchecked against measurements", "r²SCAN": 197.65, "RPBE": 197.75, "PBEsol": 197.78}, {"member": "HfCl4", "note": "2p3/2 of Cl in HfCl4, bonded to Hf, and to Ir of the surface; its sort is unchecked against measurements", "r²SCAN": 198.28, "RPBE": 198.36, "PBEsol": 198.39}], "agreement": {"margin": 0.1, "all methods": {"on_each_member's_sign": {"agree": 6, "disagree": 0}, "on_each_pair's_order": {"agree": 12, "disagree": 0, "too_close_to_tell": 3}}, "RPBE against r²SCAN": {"on_each_member's_sign": {"agree": 6, "disagree": 0}, "on_each_pair's_order": {"agree": 12, "disagree": 0, "too_close_to_tell": 3}, "mean_difference": 0.06, "mean_absolute_difference_as_percent_of_the_mean_size": 0.0, "mean_absolute_difference_in_changes_between_members_as_percent_of_their_mean_size": 5.6}, "PBEsol against r²SCAN": {"on_each_member's_sign": {"agree": 6, "disagree": 0}, "on_each_pair's_order": {"agree": 12, "disagree": 0, "too_close_to_tell": 3}, "mean_difference": 0.0783, "mean_absolute_difference_as_percent_of_the_mean_size": 0.1, "mean_absolute_difference_in_changes_between_members_as_percent_of_their_mean_size": 9.5}}}, {"quantity": "shift from the substrate's own line, of a surface atom that the species has changed, in eV", "methods_and_checks": ["Plane-wave PAW DFT in VASP 6.6.1, as the difference of total energies with and without a core hole, corrected on a surface for the hole's periodic images. Each functional takes the same structure, which r²SCAN+rVV10 in our DFT code relaxed, mostly from a learned potential's proposal. Each element's binding energies are tied to one measured line, so the functionals' agreement on their size shows little, and it's their changes between members that test them. The runs have a frozen core, and on our test molecules r²SCAN's 2p shifts of Al, Si, P and S were on average 6 to 7% larger than all-electron PySCF's, by up to 0.6 eV, and some metals' were off by as large a share or more. A small shift whose initial- and final-state parts nearly cancel can be off by a larger one. A member with unlike atoms of an element gives the sort that its note names. Unless the quantity names an element, that atom can be of another element from one member to the next, as the one that binds comes first. Outside metals each face has its own zero, its vacuum level, so a change of binding energy between faces includes that of their potentials, and spectra wouldn't show it as it stands. Members can differ in their site and coverage, and their own records have the known errors."], "members": [{"member": "SiCl4", "note": "4f7/2 of surface Ir bonded to 9 Ir, and to Cl of the species; its sort is unchecked against measurements", "r²SCAN": -0.6, "RPBE": -0.59, "PBEsol": -0.56}, {"member": "TiCl4", "note": "4f7/2 of surface Ir bonded to 9 Ir, and to Cl of the species; its own record has a doubt; its sort is unchecked against measurements", "r²SCAN": -0.32, "RPBE": -0.32, "PBEsol": -0.3}, {"member": "GeCl4", "note": "4f7/2 of surface Ir bonded to 9 Ir, and to Cl of the species; its sort is unchecked against measurements", "r²SCAN": -0.34, "RPBE": -0.33, "PBEsol": -0.31}, {"member": "ZrCl4", "note": "4f7/2 of surface Ir bonded to 9 Ir, and to Cl of the species; its sort is unchecked against measurements", "r²SCAN": -0.34, "RPBE": -0.34, "PBEsol": -0.32}, {"member": "SnCl4", "note": "4f7/2 of surface Ir bonded to 9 Ir, and to Cl of the species; its sort is unchecked against measurements", "r²SCAN": -0.33, "RPBE": -0.32, "PBEsol": -0.31}, {"member": "HfCl4", "note": "4f7/2 of surface Ir bonded to 9 Ir, and to Cl of the species; its sort is unchecked against measurements", "r²SCAN": -0.35, "RPBE": -0.34, "PBEsol": -0.33}], "agreement": {"margin": 0.1, "all methods": {"on_each_member's_sign": {"agree": 6, "disagree": 0}, "on_each_pair's_order": {"agree": 5, "disagree": 0, "too_close_to_tell": 10}}, "RPBE against r²SCAN": {"on_each_member's_sign": {"agree": 6, "disagree": 0}, "on_each_pair's_order": {"agree": 5, "disagree": 0, "too_close_to_tell": 10}, "mean_difference": 0.00667, "mean_absolute_difference_as_percent_of_the_mean_size": 1.8, "mean_absolute_difference_in_changes_between_members_as_percent_of_their_mean_size": null}, "PBEsol against r²SCAN": {"on_each_member's_sign": {"agree": 6, "disagree": 0}, "on_each_pair's_order": {"agree": 5, "disagree": 0, "too_close_to_tell": 10}, "mean_difference": 0.025, "mean_absolute_difference_as_percent_of_the_mean_size": 6.6, "mean_absolute_difference_in_changes_between_members_as_percent_of_their_mean_size": null}}}]}